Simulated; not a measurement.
{"formula": "FeTaO4", "space_group": "C2/m", "property": "orbital make-up of the electronic states", "method": {"name": "r²SCAN+U (U = 2.5 eV on Fe), with Löwdin's projections of the states", "program": "our DFT code", "known_error": "In our tests on eleven compounds of Cr to Ni, VASP's U, which acts on other orbitals than our DFT code's, gave the d states 1 to 9 points more of the valence edge, in one made the lowest empty state another band's, and moved the d states' centre up by up to 0.4 eV and the anion's p down by up to 0.6 in the five where those were compared, while another choice of orbitals often changes a share by 10 to 60% of itself."}, "notes": ["Our DFT code projects the states on free atoms' orbitals, made orthogonal by Löwdin's method, and our own script averages over energy, so counts and shares are approximate.", "A shell's centre is the mean energy of the middle 80% of its filled states, over all its element's atoms, and its marks are the means around their 10% and 90% points. Its count includes its share of the bonds, so a formally empty shell has one too.", "What a shell has below the lowest energy that is counted, as in the 2s bands of N, O and F, is left out, so its count can be short.", "Energies are from the valence-band top, and states are counted down to −12 eV. A shell may have gaps between its marks, so its centre is a mean and needn't be a level. Weight in a distant band can pull a mark far out, and the centre too.", "The U lowers the filled states of the shell that it acts on and raises the empty ones, so these figures depend on its size.", "The shares of the highest filled and the lowest empty state are means over any states that are degenerate with them. Those within 0.3 eV can differ, since a flatter band nearby can outweigh that state.", "The rest of the states lies in shells that aren't named, such as most elements' outer s, or in no orbital, as between the atoms. Most metals' empty p shells aren't projected on, so their neighbours' counts and shares take in part of that weight.", "These states are calculated without spin–orbit coupling, which would split Ta 5d.", "The remaining notes are on the crystal's structure and ground state.", "In our tests on oxides, the gap in r²SCAN with a U missed measured ones by 0.5 eV on average, and was about as often too wide as too narrow.", "r²SCAN+U can choose the wrong magnetic order, or give one to a crystal that really has none."], "structure": {"cell": {"a": 12.554, "b": 3.843, "c": 6.672, "beta": 107.52}, "sites": [["Fe", "4i", 0.197, 0, 0.3061], ["Ta", "4i", 0.1042, 0, 0.7234], ["O", "4i", 0.0545, 0, 0.3687], ["O", "4i", 0.1372, 0, 0.008], ["O", "4i", 0.2563, 0, 0.6485], ["O", "4i", 0.3663, 0, 0.3]], "relaxed_in": "r²SCAN+U (U = 2.5 eV on Fe)", "starting_structure": "a calculated one from the Alexandria database"}, "values": {"filled_shells": {"Fe 3d": {"electrons_per_atom": 5.6, "centre_eV": -5.48, "lower_mark_eV": -6.7, "upper_mark_eV": -1.6}, "Ta 5d": {"electrons_per_atom": 2.3, "centre_eV": -3.76, "lower_mark_eV": -5.7, "upper_mark_eV": -1.7}, "O 2p": {"electrons_per_atom": 5.0, "centre_eV": -2.58, "lower_mark_eV": -5.3, "upper_mark_eV": -0.7}}, "shares_within_0.3_eV_of_the_valence_band_top_percent": {"O 2p": 79, "Fe 3d": 17, "Ta 5d": 2, "the rest": 3}, "shares_within_0.3_eV_of_the_conduction_band_bottom_percent": {"Fe 3d": 86, "O 2p": 7, "Ta 5d": 6, "the rest": 1}, "shares_of_the_highest_filled_state_percent": {"O 2p": 80, "Fe 3d": 16, "Ta 5d": 1, "the rest": 3}, "shares_of_the_lowest_empty_state_percent": {"Fe 3d": 79, "Ta 5d": 13, "O 2p": 6, "the rest": 1}}, "ground_state": {"method": "r²SCAN+U", "program": "our DFT code", "energy_above_hull_meV_per_atom": 9, "magnetic_order": "antiferromagnetic"}, "notes_on_the_results": {"notes": ["The remaining notes are on the crystal's structure and ground state.", "The crystal lies 9 meV per atom above another structure of this formula, one from the Materials Project in space group P2/c."]}, "run_times": {"this_property": ["Our DFT code, r²SCAN+U single point with density of states (24 atoms, 80 k-points, 720-point k-mesh for the density of states, spin-polarised): 2.2 min on 16 vCPUs (AMD EPYC)."]}}